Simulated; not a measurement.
{"series": "C at the asymmetric 35.4° boundary (1 -4 1)/(-11 -4 5) (Σ27) of Mo (bcc)", "what_changes": "the coverage", "about": "These values are gathered from the members' own records, and the series may have further members that aren't given here. A pair of members is compared in the methods that have both. The methods disagree on it if two put it in opposite orders, each by more than any stated margin, and it's otherwise too close to tell if one is within that margin. Signs are counted likewise. A percentage is null where the mean size is within the margin. Agreement between methods doesn't show that they're right.", "quantities": [{"quantity": "the added specific resistance at 300 K, in fΩ m²", "methods_and_checks": ["Plane-wave DFT, of one flat boundary in a small repeat, which r²SCAN relaxed from learned potentials' proposals. Clean, it has about 0.94 fΩ m² in r²SCAN. A resistance is from the Landauer transmission, and leaves out the perfect crystals' ballistic one. We found no usable measurement of what a known amount of an impurity adds to a boundary's resistance. On elemental metals' clean boundaries this method missed its lab check, as in earlier studies, since real polycrystals resisted up to several times as much. These energies haven't been compared with measurements."], "members": [{"member": "1.58 per nm²", "note": "The host has changed its form, which the added resistance includes. With the guests taken out again, r²SCAN relaxes it to 0.07 eV a repeat above the clean form, where it has 0.936 fΩ m² against the clean form's 0.944.", "r²SCAN": 0.036, "PBEsol": 0.026, "LAK": 0.044}, {"member": "3.17 per nm²", "note": "The host has changed its form, which the added resistance includes. With the guests taken out again, r²SCAN relaxes it to 0.06 eV a repeat above the clean form, where it has 1.02 fΩ m² against the clean form's 0.944.", "r²SCAN": 0.112, "PBEsol": 0.101, "LAK": 0.122}, {"member": "6.33 per nm²", "note": "The host has changed its form, which the added resistance includes. With the guests taken out again, r²SCAN relaxes it to 0.07 eV a repeat above the clean form, where it has 0.925 fΩ m² against the clean form's 0.944.", "r²SCAN": 0.263, "PBEsol": 0.241, "LAK": 0.286}], "agreement": {"margin": 0.01, "all methods": {"on_each_member's_sign": {"agree": 3, "disagree": 0}, "on_each_pair's_order": {"agree": 3, "disagree": 0}}, "PBEsol against r²SCAN": {"on_each_member's_sign": {"agree": 3, "disagree": 0}, "on_each_pair's_order": {"agree": 3, "disagree": 0}, "mean_difference": -0.0143, "mean_absolute_difference_as_percent_of_the_mean_size": 10.5, "mean_absolute_difference_in_changes_between_members_as_percent_of_their_mean_size": 5.3}, "LAK against r²SCAN": {"on_each_member's_sign": {"agree": 3, "disagree": 0}, "on_each_pair's_order": {"agree": 3, "disagree": 0}, "mean_difference": 0.0137, "mean_absolute_difference_as_percent_of_the_mean_size": 10.0, "mean_absolute_difference_in_changes_between_members_as_percent_of_their_mean_size": 6.6}}}, {"quantity": "the segregation energy from the bulk, in eV for each guest, which favours the boundary if negative", "methods_and_checks": ["Plane-wave DFT, of one flat boundary in a small repeat, which r²SCAN relaxed from learned potentials' proposals. Clean, it has about 0.94 fΩ m² in r²SCAN. A resistance is from the Landauer transmission, and leaves out the perfect crystals' ballistic one. We found no usable measurement of what a known amount of an impurity adds to a boundary's resistance. On elemental metals' clean boundaries this method missed its lab check, as in earlier studies, since real polycrystals resisted up to several times as much. These energies haven't been compared with measurements."], "members": [{"member": "1.58 per nm²", "note": "The host has changed its form, which the added resistance includes. With the guests taken out again, r²SCAN relaxes it to 0.07 eV a repeat above the clean form, where it has 0.936 fΩ m² against the clean form's 0.944.", "r²SCAN": -2.84, "PBEsol": -2.84, "RPBE": -2.59}, {"member": "3.17 per nm²", "note": "The host has changed its form, which the added resistance includes. With the guests taken out again, r²SCAN relaxes it to 0.06 eV a repeat above the clean form, where it has 1.02 fΩ m² against the clean form's 0.944.", "r²SCAN": -2.41, "PBEsol": -2.4, "RPBE": -2.21}, {"member": "6.33 per nm²", "note": "The host has changed its form, which the added resistance includes. With the guests taken out again, r²SCAN relaxes it to 0.07 eV a repeat above the clean form, where it has 0.925 fΩ m² against the clean form's 0.944.", "r²SCAN": -2.18, "PBEsol": -2.19, "RPBE": -1.98}], "agreement": {"margin": 0.1, "all methods": {"on_each_member's_sign": {"agree": 3, "disagree": 0}, "on_each_pair's_order": {"agree": 3, "disagree": 0}}, "PBEsol against r²SCAN": {"on_each_member's_sign": {"agree": 3, "disagree": 0}, "on_each_pair's_order": {"agree": 3, "disagree": 0}, "mean_difference": 0.0, "mean_absolute_difference_as_percent_of_the_mean_size": 0.3, "mean_absolute_difference_in_changes_between_members_as_percent_of_their_mean_size": 3.0}, "RPBE against r²SCAN": {"on_each_member's_sign": {"agree": 3, "disagree": 0}, "on_each_pair's_order": {"agree": 3, "disagree": 0}, "mean_difference": 0.217, "mean_absolute_difference_as_percent_of_the_mean_size": 8.7, "mean_absolute_difference_in_changes_between_members_as_percent_of_their_mean_size": 7.6}}}]}